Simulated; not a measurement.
{"material": "TiSb on ZnO(0001)", "family": "contacts to zinc oxide and gallium oxide", "design": {"semiconductor": "ZnO", "face": "(0001)", "contact": "TiSb"}, "name": "TiSb on ZnO(0001)", "semiconductor": "ZnO", "semiconductor_face": "(0001)", "contact": "TiSb", "contact_structure": "relaxed from COD 1531830", "contact_space_group": "P6_3/mmc", "spin": "none, so any magnetic order is left out", "terminating_element": null, "segregated_element": null, "method": "Periodic cells of alternating semiconductor and contact, each with two interfaces and its own orientation of the contact, which takes the strain. The learned potential PET-MAD chose each cell's endings and arrangement. Our DFT code then relaxed all but the semiconductor's middle in r²SCAN (PAW, 480 eV). A barrier joins r²SCAN's Fermi level to the bulk's HSE06 band edges through the electrostatic potential in that middle, with spin–orbit coupling in the valence edge. It is the named face's, and the interface energy is the mean of that face's and the opposite one's. The interface energy is against the bulk semiconductor and the strained contact, whose strain energy is the learned potential's, at the chemical potentials given, which are in the middle of any range that is left free, and against the pure element for any added atoms. That with no reservoir has each cell at the potentials that favour it least, of those that the two crystals allow. A relaxation has settled once its forces are under 0.12 eV/Å and the next step promises under 0.03 eV, or once they are under 0.35 eV/Å and two steps have gained under 0.03 eV.", "check_against_measurements": {"summary": "This method failed its comparison with measurements on such contacts. Against published electron barriers of 28 contacts on ZnO and β-Ga₂O₃, it was 0.57 eV off (root mean square), and 0.28 eV too low on average. The difference between two contacts was 0.75 eV off, which is worse than the 0.25 eV of predicting none, as it makes barriers vary with the metal far more than measured ones do. Compounds and interface energies are unchecked. That comparison came before the search was made to favour stoichiometric faces, and a rerun of most of its cases was still worse than predicting none. The calculated gaps of ZnO and β-Ga₂O₃ are only 2.50 and 4.19 eV, against a measured 3.35 (as quoted in Allen's thesis, University of Canterbury, 2008) and 4.88 (as quoted by Mock et al., Physical Review B 96, 245205, 2017), so hole barriers are probably too low. So these values are this method's, and aren't known to be a real contact's.", "properties": {}}, "notes": ["on this polar face the barrier is rough, as the potential's slope in the semiconductor's middle is followed in a straight line to the face", "every interface is clean and at 0 K; the search lets the outer 3 to 4 Å of each crystal mix, which for a reactive metal can take up most or all of the contact, as that may be only 11 Å thick", "the search is short and can miss the lowest arrangement, and the barriers have no image lowering or band bending", "the k-mesh is shifted to leave out the zone's centre, so states at a band's very edge aren't sampled; a negative barrier means that the Fermi level lies in the band, and its size is rough", "VASP supplied the band edges' small steps from the k-mesh to the true extrema, and the spin–orbit shift", "in choosing the cells, any more or less O than a stoichiometric face has was priced at whichever end of the semiconductor's range of chemical potentials favours it least", "the search could add or remove outer atoms, so the element that meets the contact needn't be the one that usually ends this face"], "caution": "Some of these results are doubtful; see the notes after them.", "electron_barrier_eV": -0.79, "hole_barrier_eV": 3.29, "hse06_band_gap_eV": 2.5, "interface_energy_J_per_m2": -2.38, "interface_energy_with_no_reservoir_J_per_m2": -0.16, "values_are": "means over the cells", "cells_without_a_result": 0, "barrier_standard_error_eV": 0.27, "barrier_standard_error_is": "from the 0.27 eV by which such a contact's cells usually scatter", "chemical_potentials_against_the_elements_eV": {"Zn": -1.64, "O": -1.64, "Ti": -0.58, "Sb": -0.58}, "cells": [{"contact_face": "(0001)", "contact_strains_percent": [5.6, 5.6], "area_angstrom2": 63.6, "formula": "O65Sb16Ti21Zn56", "electron_barrier_eV": -0.79, "hole_barrier_eV": 3.29, "interface_energy_J_per_m2": -2.38, "rough_electron_barrier_at_the_opposite_face_eV": -0.11, "depth_of_the_deepest_atom_whose_bonding_differs_from_the_bulks_angstrom": 5.1, "k_mesh": [4, 4, 1], "largest_force_eV_per_angstrom": 0.109, "relaxation_settled": true, "thickest_mixed_layer_angstrom": 1.8, "contact_atoms": 37, "contact_atoms_over_3.6_angstrom_from_the_semiconductors": 18, "structure_from_the_learned_potential": {"lattice_angstrom": [[-1.619, 8.415, 0.0], [-6.478, -5.61, 0.0], [0.831, 5.078, 35.767]], "species": ["Ti", "Ti", "Ti", "Ti", "Sb", "Sb", "Sb", "Sb", "O", "Ti", "Ti", "Ti", "Ti", "O", "O", "O", "O", "O", "O", "O", "Zn", "Zn", "Zn", "Zn", "Zn", "Zn", "Zn", "O", "O", "O", "O", "O", "O", "O", "Zn", "Zn", "Zn", "Zn", "Zn", "Zn", "Zn", "O", "O", "O", "O", "O", "O", "O", "Zn", "Zn", "Zn", "Zn", "Zn", "Zn", "Zn", "O", "O", "O", "O", "O", "O", "O", "Zn", "Zn", "Zn", "Zn", "Zn", "Zn", "Zn", "O", "O", "O", "O", "O", "O", "O", "Zn", "Zn", "Zn", "Zn", "Zn", "Zn", "Zn", "O", "O", "O", "O", "O", "O", "O", "Zn", "Zn", "Zn", "Zn", "Zn", "Zn", "Zn", "O", "O", "O", "O", "O", "O", "O", "Zn", "Zn", "Zn", "Zn", "Zn", "Zn", "Zn", "Zn", "Zn", "O", "Zn", "O", "O", "O", "O", "Zn", "Zn", "Zn", "O", "O", "Zn", "O", "O", "Ti", "O", "O", "O", "Ti", "O", "Ti", "O", "Ti", "Ti", "O", "Sb", "Sb", "Sb", "Sb", "Ti", "Ti", "Ti", "Ti", "Sb", "Sb", "Sb", "Sb", "Ti", "Ti", "Ti", "Ti", "Sb", "Sb", "Sb", "Sb"], "cartesian_positions_angstrom": [[-7.15, -1.345, -15.503], [-3.408, 1.79, -15.474], [-4.187, 5.612, -15.469], [-7.316, 2.593, -15.253], [-5.204, -3.103, -14.554], [-5.539, 0.524, -14.428], [-1.928, -0.303, -14.141], [-2.765, 3.922, -13.69], [-6.682, 2.476, -13.244], [-6.423, -4.842, -12.571], [-4.951, 2.619, -12.479], [-3.172, -2.537, -12.37], [-6.342, -1.454, -12.35], [-4.55, -1.375, -11.796], [-6.772, -3.132, -11.707], [-5.457, 4.246, -11.655], [-7.018, -0.364, -11.023], [-4.881, 1.586, -10.987], [-3.679, 6.152, -10.991], [-8.069, 2.752, -10.836], [-6.761, 1.45, -10.201], [-1.85, -0.496, -10.129], [-4.323, -0.374, -10.13], [-1.874, 4.217, -10.039], [-4.24, 4.324, -10.003], [-2.993, 1.908, -9.977], [-0.489, 1.759, -9.908], [-6.509, 1.817, -8.291], [-4.833, -0.881, -8.313], [-4.865, 4.672, -8.21], [-1.586, -0.941, -8.172], [-1.594, 4.664, -8.125], [-6.467, -3.727, -8.103], [-3.286, 1.878, -7.979], [-4.826, -2.742, -7.597], [-4.949, 2.792, -7.513], [-6.445, -0.026, -7.525], [-3.227, 5.625, -7.516], [-8.067, 2.763, -7.499], [-3.202, -0.018, -7.463], [-1.649, 2.818, -7.397], [-4.852, -2.789, -5.619], [-6.468, -0.003, -5.569], [-3.242, -0.014, -5.515], [-4.889, 2.816, -5.55], [0.011, -0.002, -5.55], [-1.613, 2.805, -5.466], [-3.241, 5.612, -5.556], [-6.446, -3.74, -4.9], [-1.619, 4.692, -4.892], [-4.864, -0.949, -4.892], [-6.48, 1.856, -4.887], [-1.611, -0.937, -4.892], [-3.267, 1.872, -4.9], [-4.869, 4.685, -4.907], [-6.478, -3.74, -2.929], [-1.619, 4.675, -2.929], [-4.858, -0.935, -2.929], [-6.478, 1.87, -2.929], [-1.619, -0.935, -2.929], [-3.239, 1.87, -2.929], [-4.858, 4.675, -2.929], [-4.858, -2.805, -2.296], [-6.478, 0.0, -2.296], [-3.239, 0.0, -2.296], [-4.858, 2.805, -2.296], [0.0, 0.0, -2.296], [-1.619, 2.805, -2.296], [-3.239, 5.61, -2.296], [-4.858, -2.805, -0.316], [-6.478, 0.0, -0.316], [-3.239, 0.0, -0.316], [-4.858, 2.805, -0.316], [0.0, 0.0, -0.316], [-1.619, 2.805, -0.316], [-3.239, 5.61, -0.316], [-6.478, -3.74, 0.316], [-1.619, 4.675, 0.316], [-4.858, -0.935, 0.316], [-6.478, 1.87, 0.316], [-1.619, -0.935, 0.316], [-3.239, 1.87, 0.316], [-4.858, 4.675, 0.316], [-6.478, -3.74, 2.296], [-1.619, 4.675, 2.296], [-4.858, -0.935, 2.296], [-6.478, 1.87, 2.296], [-1.619, -0.935, 2.296], [-3.239, 1.87, 2.296], [-4.858, 4.675, 2.296], [-4.858, -2.805, 2.929], [-6.478, 0.0, 2.929], [-3.239, 0.0, 2.929], [-4.858, 2.805, 2.929], [0.0, 0.0, 2.929], [-1.619, 2.805, 2.929], [-3.239, 5.61, 2.929], [-4.853, -2.827, 4.912], [-6.505, 0.026, 4.946], [-3.232, -0.001, 4.934], [-4.895, 2.802, 4.927], [0.025, -0.016, 4.924], [-1.629, 2.81, 4.926], [-3.225, 5.605, 4.927], [-6.49, -3.742, 5.48], [-1.637, 4.656, 5.57], [-4.873, -0.956, 5.435], [-6.471, 1.887, 5.651], [-1.606, -0.945, 5.504], [-3.259, 1.888, 5.494], [-4.84, 4.677, 5.521], [-7.8, 2.67, 7.821], [-6.484, 0.264, 7.744], [-1.541, -0.876, 7.524], [-3.221, 5.634, 8.185], [-3.315, 1.897, 7.497], [-4.798, 4.702, 7.516], [-6.467, -3.818, 7.48], [-1.592, 4.635, 7.61], [-3.292, -0.007, 7.884], [-1.62, 2.704, 8.136], [-4.854, -2.852, 8.013], [-4.944, -0.965, 7.441], [-6.051, 0.477, 9.71], [-5.004, 2.75, 8.047], [-3.434, -0.474, 9.849], [-1.688, 1.746, 9.981], [-7.601, 0.63, 10.722], [-2.829, 6.337, 10.062], [-4.994, -2.897, 10.058], [-5.056, 3.191, 9.975], [-5.133, -1.059, 10.481], [-7.234, -1.266, 10.94], [-1.698, -0.138, 10.373], [-6.134, -5.731, 10.158], [-6.357, 3.798, 10.87], [-1.554, 2.794, 11.525], [-4.795, -0.803, 12.188], [-3.548, 4.273, 12.752], [-6.791, 1.535, 13.192], [-2.202, 0.196, 13.037], [-6.008, -3.103, 13.353], [-4.891, -0.482, 14.029], [-5.662, 3.764, 14.39], [-2.757, 6.415, 14.383], [-2.096, 2.571, 14.482], [-7.44, -0.862, 15.83], [-4.317, 1.813, 15.92], [-6.737, -5.064, 15.866], [-3.481, -2.283, 15.899], [-1.885, 2.428, 17.35], [-5.106, -0.463, 17.355], [-2.612, 6.545, 17.332], [-5.914, 3.724, 17.338], [-5.934, -2.758, 18.742], [-2.653, 0.033, 18.748], [-6.664, 1.344, 18.846], [-3.524, 4.282, 18.868]]}, "structure_relaxed_in_r2scan": {"lattice_angstrom": [[-1.619, 8.415, 0.0], [-6.478, -5.61, 0.0], [0.804, 5.106, 35.794]], "species": ["Ti", "Ti", "Ti", "Ti", "Sb", "Sb", "Sb", "Sb", "O", "Ti", "Ti", "Ti", "Ti", "O", "O", "O", "O", "O", "O", "O", "Zn", "Zn", "Zn", "Zn", "Zn", "Zn", "Zn", "O", "O", "O", "O", "O", "O", "O", "Zn", "Zn", "Zn", "Zn", "Zn", "Zn", "Zn", "O", "O", "O", "O", "O", "O", "O", "Zn", "Zn", "Zn", "Zn", "Zn", "Zn", "Zn", "O", "O", "O", "O", "O", "O", "O", "Zn", "Zn", "Zn", "Zn", "Zn", "Zn", "Zn", "O", "O", "O", "O", "O", "O", "O", "Zn", "Zn", "Zn", "Zn", "Zn", "Zn", "Zn", "O", "O", "O", "O", "O", "O", "O", "Zn", "Zn", "Zn", "Zn", "Zn", "Zn", "Zn", "O", "O", "O", "O", "O", "O", "O", "Zn", "Zn", "Zn", "Zn", "Zn", "Zn", "Zn", "Zn", "Zn", "O", "Zn", "O", "O", "O", "O", "Zn", "Zn", "Zn", "O", "O", "Zn", "O", "O", "Ti", "O", "O", "O", "Ti", "O", "Ti", "O", "Ti", "Ti", "O", "Sb", "Sb", "Sb", "Sb", "Ti", "Ti", "Ti", "Ti", "Sb", "Sb", "Sb", "Sb", "Ti", "Ti", "Ti", "Ti", "Sb", "Sb", "Sb", "Sb"], "cartesian_positions_angstrom": [[-7.161, -1.373, -15.528], [-3.351, 1.75, -15.458], [-4.132, 5.628, -15.451], [-7.245, 2.633, -15.213], [-5.172, -3.065, -14.58], [-5.51, 0.488, -14.425], [-1.871, -0.302, -14.079], [-2.746, 3.888, -13.707], [-6.643, 2.576, -13.262], [-6.388, -4.775, -12.542], [-4.897, 2.604, -12.496], [-3.173, -2.576, -12.397], [-6.296, -1.432, -12.389], [-4.507, -1.368, -11.806], [-6.741, -3.101, -11.689], [-5.47, 4.215, -11.636], [-6.965, -0.384, -10.974], [-4.846, 1.562, -10.956], [-3.674, 6.125, -10.972], [-8.065, 2.744, -10.83], [-6.755, 1.452, -10.204], [-1.865, -0.52, -10.143], [-4.397, -0.349, -10.155], [-1.874, 4.212, -10.062], [-4.292, 4.407, -10.008], [-3.04, 1.94, -9.98], [-0.558, 1.728, -9.921], [-6.515, 1.816, -8.283], [-4.839, -0.88, -8.318], [-4.876, 4.669, -8.188], [-1.598, -0.941, -8.155], [-1.61, 4.663, -8.12], [-6.485, -3.734, -8.109], [-3.302, 1.874, -7.97], [-4.85, -2.743, -7.612], [-4.956, 2.791, -7.51], [-6.459, -0.029, -7.537], [-3.231, 5.623, -7.512], [-8.076, 2.765, -7.507], [-3.214, -0.021, -7.473], [-1.662, 2.817, -7.41], [-4.86, -2.789, -5.62], [-6.47, -0.004, -5.571], [-3.245, -0.013, -5.517], [-4.895, 2.815, -5.542], [0.006, -0.004, -5.548], [-1.619, 2.802, -5.472], [-3.245, 5.608, -5.546], [-6.451, -3.739, -4.907], [-1.62, 4.689, -4.897], [-4.866, -0.949, -4.897], [-6.486, 1.855, -4.891], [-1.616, -0.936, -4.897], [-3.27, 1.872, -4.905], [-4.878, 4.688, -4.911], [-6.478, -3.74, -2.929], [-1.619, 4.675, -2.929], [-4.858, -0.935, -2.929], [-6.478, 1.87, -2.929], [-1.619, -0.935, -2.929], [-3.239, 1.87, -2.929], [-4.858, 4.675, -2.929], [-4.858, -2.805, -2.296], [-6.478, 0.0, -2.296], [-3.239, 0.0, -2.296], [-4.858, 2.805, -2.296], [0.0, 0.0, -2.296], [-1.619, 2.805, -2.296], [-3.239, 5.61, -2.296], [-4.858, -2.805, -0.316], [-6.478, 0.0, -0.316], [-3.239, 0.0, -0.316], [-4.858, 2.805, -0.316], [0.0, 0.0, -0.316], [-1.619, 2.805, -0.316], [-3.239, 5.61, -0.316], [-6.478, -3.74, 0.316], [-1.619, 4.675, 0.316], [-4.858, -0.935, 0.316], [-6.478, 1.87, 0.316], [-1.619, -0.935, 0.316], [-3.239, 1.87, 0.316], [-4.858, 4.675, 0.316], [-6.478, -3.74, 2.296], [-1.619, 4.675, 2.296], [-4.858, -0.935, 2.296], [-6.478, 1.87, 2.296], [-1.619, -0.935, 2.296], [-3.239, 1.87, 2.296], [-4.858, 4.675, 2.296], [-4.858, -2.805, 2.929], [-6.478, 0.0, 2.929], [-3.239, 0.0, 2.929], [-4.858, 2.805, 2.929], [0.0, 0.0, 2.929], [-1.619, 2.805, 2.929], [-3.239, 5.61, 2.929], [-4.858, -2.83, 4.906], [-6.508, 0.024, 4.94], [-3.234, -0.007, 4.925], [-4.905, 2.792, 4.928], [0.031, -0.024, 4.913], [-1.627, 2.802, 4.921], [-3.224, 5.603, 4.922], [-6.488, -3.758, 5.495], [-1.636, 4.651, 5.58], [-4.877, -0.956, 5.439], [-6.483, 1.877, 5.688], [-1.599, -0.941, 5.516], [-3.261, 1.881, 5.491], [-4.843, 4.673, 5.514], [-7.806, 2.657, 7.91], [-6.501, 0.262, 7.775], [-1.548, -0.869, 7.515], [-3.228, 5.638, 8.197], [-3.32, 1.885, 7.484], [-4.809, 4.708, 7.504], [-6.46, -3.843, 7.481], [-1.602, 4.614, 7.606], [-3.303, -0.014, 7.928], [-1.61, 2.687, 8.161], [-4.867, -2.85, 8.036], [-4.953, -0.959, 7.432], [-6.09, 0.456, 9.697], [-4.936, 2.789, 8.096], [-3.444, -0.476, 9.868], [-1.723, 1.75, 9.962], [-7.634, 0.578, 10.745], [-2.831, 6.334, 10.013], [-5.009, -2.914, 10.047], [-5.062, 3.183, 9.98], [-5.155, -1.07, 10.486], [-7.214, -1.294, 10.936], [-1.69, -0.118, 10.388], [-6.138, -5.736, 10.103], [-6.38, 3.76, 10.892], [-1.581, 2.764, 11.545], [-4.814, -0.816, 12.181], [-3.529, 4.298, 12.783], [-6.715, 1.574, 13.134], [-2.225, 0.228, 13.019], [-6.022, -3.097, 13.357], [-4.905, -0.486, 14.032], [-5.678, 3.798, 14.417], [-2.71, 6.467, 14.368], [-2.084, 2.587, 14.507], [-7.398, -0.826, 15.808], [-4.316, 1.841, 15.933], [-6.734, -5.041, 15.903], [-3.45, -2.252, 15.889], [-1.849, 2.486, 17.355], [-5.083, -0.443, 17.358], [-2.59, 6.534, 17.332], [-5.892, 3.771, 17.346], [-5.906, -2.687, 18.769], [-2.616, 0.057, 18.752], [-6.653, 1.358, 18.837], [-3.49, 4.301, 18.866]]}}], "notes_on_the_results": {"notes": ["in cell 1 one or more of the contact's atoms have at least four O neighbours, as in their oxide, which the mixed layer's thickness can miss; the barrier is that of this reacted interface", "in cell 1 the two interfaces together hold much more O than the semiconductor's formula gives, as the search could add and remove atoms; a real contact with less O to draw on could have another barrier", "at electron barriers under 0.37 eV the Fermi level is inside r²SCAN's own conduction band, whose electrons may hold the barrier up", "in its cell the two crystals have mixed, so the interface isn't abrupt: the barrier there is that of the mixed layer found, and not of the contact's own crystal and face, and the interface energy includes the heat of that reaction, as far as this thin cell and short search let it go", "the search could add or remove atoms at the chemical potentials given, as if from a reservoir, and the interface energy includes what that gained; had the two crystals been their only source, with pure elements left over, the same cells would give −0.16 J/m², or less if those elements reacted in turn"]}, "run_times": ["structure search with the learned potential PET-MAD (158 atoms): 760 s on 16 vCPUs (AMD EPYC).", "r²SCAN relaxation in our DFT code (158 atoms): 281 s on 16 vCPUs (AMD EPYC).", "r²SCAN single point in our DFT code (158 atoms): 1,115 s on 16 vCPUs (AMD EPYC)."]}